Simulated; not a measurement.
{"series": "Ni through sheets with O in place of one chalcogen of the upper face", "what_changes": "the sheet", "about": "These values are gathered from the members' own records, and the series may have further members that aren't given here. A pair of members is compared in the methods that have both. The methods disagree on it if two put it in opposite orders, each by more than any stated margin, and it's otherwise too close to tell if one is within that margin. Signs are counted likewise. A percentage is null where the mean size is within the margin. Agreement between methods doesn't show that they're right.", "quantities": [{"quantity": "the barrier for one neutral atom to pass through, from where it lands on the upper face (0 where it falls into the opening; a low one can hide a deep trap, as it leaves out the energy to get away), in eV", "methods_and_checks": ["Plane-wave PAW DFT in our DFT code, on a neutral, free-standing sheet. r²SCAN+rVV10 (in TaS₂ and NbS₂, rev-vdW-DF2) relaxed the minima and paths, which the learned potential PET-MAD-S 1.6 proposed, and the other functionals are single points at its structures. The barriers are unchecked, as we found no measured one for a metal's passage through a known opening. Against related measurements, mostly on supported sheets or bulk crystals, r²SCAN+rVV10 missed two of our marks. Taking a top under the free atom's energy plus 0.3 eV as passable, it gave 4 of 5 reported outcomes (3 of them inferred with DFT's help), but not the only one that was blocked, Au at bilayer silica. For K on graphene it gave a binding 46% (0.46 eV) stronger, and a height just over 7% lower, than those on graphite, against marks of 25% and 7%. It met our marks on 6 bond lengths in graphene's holes (1.2% off on average; 4 are EXAFS fits of N-doped carbon powders) and on adatoms' sites and magnetism (5 of 6 right, but not Co's site). The search can miss a lower path or minimum. A second one, with other random starts and twice the effort, moved 5 of 58 random cases' barriers by over 0.1 eV: one down by 0.4 eV (53%), and four up by 8 to 14%. Another learned potential led DFT to a barrier over 0.1 eV lower in 2 of 27 (by 4 to 5%), and to such a deeper minimum in 1 of 28 (by 7% of its binding). Cells about twice as large moved 10 barriers by 0.05 eV on average (1.5% of their mean, but 45% of the smallest), and their binding energies by up to 7%, though the cases that depend most on the k-mesh weren't among them. In 4 cases VASP, on the same structures, differed by up to 0.02 eV in the barrier (at most 8%) and up to 0.13 eV in the binding energy (29% of that one)."], "members": [{"member": "monolayer 1H-MoSe₂", "note": "A trap lies on the path, out of which the atom has to climb about 1.2 eV in r²SCAN+rVV10, more than the barrier from above. The path crosses the sheet about 3.7 Å from the defect's middle, and so beside the opening.", "r²SCAN+rVV10": 0.95, "HSE06+rVV10": 0.99, "rev-vdW-DF2": 0.92, "RPBE": 0.93}, {"member": "monolayer 1H-MoS₂", "r²SCAN+rVV10": 3.7, "HSE06+rVV10": 3.63, "rev-vdW-DF2": 3.73, "RPBE": 3.98}, {"member": "monolayer 1H-MoTe₂", "r²SCAN+rVV10": 0.6, "HSE06+rVV10": 0.59, "rev-vdW-DF2": 0.53, "RPBE": 0.51}, {"member": "monolayer 1H-TaS₂", "rev-vdW-DF2": 1.99, "r²SCAN+rVV10": 2.17, "RPBE": 1.88}, {"member": "monolayer 1H-WSe₂", "r²SCAN+rVV10": 1.96, "HSE06+rVV10": 2.03, "rev-vdW-DF2": 2.02, "RPBE": 2.23}, {"member": "monolayer 1H-WS₂", "r²SCAN+rVV10": 3.99, "HSE06+rVV10": 4.06, "rev-vdW-DF2": 4.06, "RPBE": 4.35}], "agreement": {"margin": 0.1, "all methods": {"on_each_member's_sign": {"agree": 6, "disagree": 0}, "on_each_pair's_order": {"agree": 14, "disagree": 1}}, "rev-vdW-DF2 against r²SCAN+rVV10": {"on_each_member's_sign": {"agree": 6, "disagree": 0}, "on_each_pair's_order": {"agree": 14, "disagree": 0, "too_close_to_tell": 1}, "mean_difference": -0.02, "mean_absolute_difference_as_percent_of_the_mean_size": 3.3, "mean_absolute_difference_in_changes_between_members_as_percent_of_their_mean_size": 6.7}, "RPBE against r²SCAN+rVV10": {"on_each_member's_sign": {"agree": 6, "disagree": 0}, "on_each_pair's_order": {"agree": 14, "disagree": 1}, "mean_difference": 0.085, "mean_absolute_difference_as_percent_of_the_mean_size": 9.8, "mean_absolute_difference_in_changes_between_members_as_percent_of_their_mean_size": 18.3}, "HSE06+rVV10 against r²SCAN+rVV10": {"on_each_member's_sign": {"agree": 5, "disagree": 0}, "on_each_pair's_order": {"agree": 10, "disagree": 0}, "mean_difference": 0.02, "mean_absolute_difference_as_percent_of_the_mean_size": 2.3, "mean_absolute_difference_in_changes_between_members_as_percent_of_their_mean_size": 3.8}}}, {"quantity": "the atom's binding energy in the deepest minimum that was found at the opening with the sheet's atoms in their places, from the free atom (positive where it binds), in eV", "methods_and_checks": ["Plane-wave PAW DFT in our DFT code, on a neutral, free-standing sheet. r²SCAN+rVV10 (in TaS₂ and NbS₂, rev-vdW-DF2) relaxed the minima and paths, which the learned potential PET-MAD-S 1.6 proposed, and the other functionals are single points at its structures. The barriers are unchecked, as we found no measured one for a metal's passage through a known opening. Against related measurements, mostly on supported sheets or bulk crystals, r²SCAN+rVV10 missed two of our marks. Taking a top under the free atom's energy plus 0.3 eV as passable, it gave 4 of 5 reported outcomes (3 of them inferred with DFT's help), but not the only one that was blocked, Au at bilayer silica. For K on graphene it gave a binding 46% (0.46 eV) stronger, and a height just over 7% lower, than those on graphite, against marks of 25% and 7%. It met our marks on 6 bond lengths in graphene's holes (1.2% off on average; 4 are EXAFS fits of N-doped carbon powders) and on adatoms' sites and magnetism (5 of 6 right, but not Co's site). The search can miss a lower path or minimum. A second one, with other random starts and twice the effort, moved 5 of 58 random cases' barriers by over 0.1 eV: one down by 0.4 eV (53%), and four up by 8 to 14%. Another learned potential led DFT to a barrier over 0.1 eV lower in 2 of 27 (by 4 to 5%), and to such a deeper minimum in 1 of 28 (by 7% of its binding). Cells about twice as large moved 10 barriers by 0.05 eV on average (1.5% of their mean, but 45% of the smallest), and their binding energies by up to 7%, though the cases that depend most on the k-mesh weren't among them. In 4 cases VASP, on the same structures, differed by up to 0.02 eV in the barrier (at most 8%) and up to 0.13 eV in the binding energy (29% of that one)."], "members": [{"member": "monolayer 1H-MoSe₂", "note": "The path crosses the sheet about 3.7 Å from the defect's middle, and so beside the opening.", "r²SCAN+rVV10": 2.85, "HSE06+rVV10": 1.97, "rev-vdW-DF2": 3.01, "RPBE": 2.28}, {"member": "monolayer 1H-MoS₂", "r²SCAN+rVV10": 3.27, "HSE06+rVV10": 2.3, "rev-vdW-DF2": 3.41, "RPBE": 2.65}, {"member": "monolayer 1H-MoTe₂", "r²SCAN+rVV10": 3.41, "HSE06+rVV10": 2.48, "rev-vdW-DF2": 3.51, "RPBE": 2.58}, {"member": "monolayer 1H-TaS₂", "rev-vdW-DF2": 4.46, "r²SCAN+rVV10": 4.27, "RPBE": 3.65}, {"member": "monolayer 1H-WSe₂", "note": "In r²SCAN+rVV10 a minimum away from the opening lies 0.11 eV deeper.", "r²SCAN+rVV10": 2.59, "HSE06+rVV10": 1.77, "rev-vdW-DF2": 2.77, "RPBE": 2.02}, {"member": "monolayer 1H-WS₂", "r²SCAN+rVV10": 2.98, "HSE06+rVV10": 2.07, "rev-vdW-DF2": 3.15, "RPBE": 2.36}], "agreement": {"margin": 0.1, "all methods": {"on_each_member's_sign": {"agree": 6, "disagree": 0}, "on_each_pair's_order": {"agree": 13, "disagree": 0, "too_close_to_tell": 2}}, "rev-vdW-DF2 against r²SCAN+rVV10": {"on_each_member's_sign": {"agree": 6, "disagree": 0}, "on_each_pair's_order": {"agree": 14, "disagree": 0, "too_close_to_tell": 1}, "mean_difference": 0.157, "mean_absolute_difference_as_percent_of_the_mean_size": 4.9, "mean_absolute_difference_in_changes_between_members_as_percent_of_their_mean_size": 5.6}, "RPBE against r²SCAN+rVV10": {"on_each_member's_sign": {"agree": 6, "disagree": 0}, "on_each_pair's_order": {"agree": 13, "disagree": 0, "too_close_to_tell": 2}, "mean_difference": -0.638, "mean_absolute_difference_as_percent_of_the_mean_size": 19.8, "mean_absolute_difference_in_changes_between_members_as_percent_of_their_mean_size": 14.0}, "HSE06+rVV10 against r²SCAN+rVV10": {"on_each_member's_sign": {"agree": 5, "disagree": 0}, "on_each_pair's_order": {"agree": 9, "disagree": 0, "too_close_to_tell": 1}, "mean_difference": -0.902, "mean_absolute_difference_as_percent_of_the_mean_size": 29.9, "mean_absolute_difference_in_changes_between_members_as_percent_of_their_mean_size": 17.0}}}]}